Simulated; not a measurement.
{"formula": "Ra2Cu2O3", "space_group": "C2/m", "property": "electric field gradients and quadrupole couplings", "method": {"name": "r²SCAN", "program": "dft", "known_error": "In our tests on 74 crystals, 83 quadrupole couplings of various elements lay typically 10% from the measured ones, and within 25% four times in five, though small ones can be far off."}, "notes": ["The gradients are for atoms at rest. Vzz is the tensor's principal value of largest size. A coupling is the size of eQVzz/h, for the isotope's tabulated quadrupole moment Q (Stone, IAEA, INDC(NDS)-0833, 2021). A site's number counts its element's sites in the structure's order.", "We haven't compared a gradient at Ra with measurement, so the known error doesn't cover it.", "The values leave out spin–orbit coupling.", "The remaining notes are on the crystal's structure and ground state.", "Nearly all the compounds of Ra from which the hull is built are copies of like elements' compounds, so a missing competing phase is likelier than usual.", "r²SCAN binds monovalent Cu in oxides too weakly against divalent Cu and the metal, by about 0.1 eV for each Cu atom in our test against measurement. So it makes Cu₂O unstable against CuO and Cu, though the real one is stable.", "r²SCAN puts Cu's and Ag's filled d levels too high, so such a compound's gap is typically 0.8 to 1.5 eV too narrow, and can close."], "structure": {"cell": {"a": 13.588, "b": 4.211, "c": 5.659, "beta": 101.41}, "sites": [["Ra", "4i", 0.3664, 0, 0.7078], ["Cu", "4i", 0.0839, 0, 0.7887], ["O", "2a", 0, 0, 0], ["O", "4i", 0.1693, 0, 0.5922]], "relaxed_in": "r²SCAN", "starting_structure": "a guess, made by putting other elements into another crystal's structure, with its cell estimated from like compounds, by learned potentials and a fit to DFT's volumes"}, "values": {"sites": {"Ra": {"Vzz_1e21_V_per_m2": 37.0, "asymmetry": 0.12}, "Cu": {"Vzz_1e21_V_per_m2": -9.56, "asymmetry": 0.13, "Vzz_axis": "towards a neighbouring O", "isotope": "63Cu", "quadrupole_coupling_size_MHz": 50.9, "highest_NQR_line_MHz": 25.5}, "O1": {"Vzz_1e21_V_per_m2": 8.77, "asymmetry": 0.08, "isotope": "17O", "quadrupole_coupling_size_MHz": 5.43, "highest_NQR_line_MHz": 1.63}, "O2": {"Vzz_1e21_V_per_m2": 5.79, "asymmetry": 0.0, "isotope": "17O", "quadrupole_coupling_size_MHz": 3.58, "highest_NQR_line_MHz": 1.08}}}, "ground_state": {"method": "r²SCAN", "program": "dft", "energy_above_hull_meV_per_atom": 3, "magnetic_order": "none"}, "notes_on_the_results": {"notes": ["By Löwdin's projections, Cu's d orbitals hold 9.58 electrons, and dxy + dx²−y² − (dxz + dyz)/2 − dz² is +0.35, with z along the axis of Vzz. These counts move charge from anions to cations, so they compare only between sites with like neighbours, and to about 0.03 electron. A positive imbalance makes Vzz more positive, but uneven p orbitals, which aren't counted, often outweigh it."]}, "run_times": {"this_property": ["r²SCAN single point with electric field gradients (7 atoms, 270 k-points): 47 s on 4 vCPUs (Intel Xeon).", "r²SCAN single point (7 atoms, 270 k-points): 58 s on 4 vCPUs (Intel Xeon).", "Together these used 7.0 vCPU-minutes."]}}